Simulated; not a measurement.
{"formula": "Sc12C5N", "space_group": "C2/m", "property": "plasma frequency and Fermi velocity", "method": {"name": "r²SCAN", "program": "The DFT code and BoltzTraP2 26.3.1", "known_error": "In our tests on 28 metals, its plasma frequencies missed the measured ones by 13% in the median and were mostly too high, most of all in the magnets Fe and FeSn, at 1.7 and 2.6 times the measured."}, "notes": ["BoltzTraP2 interpolated the bands from 554 irreducible k-points. The sums over the Fermi surface are at 300 K, without spin–orbit coupling. The plasma frequency is Drude's, unscreened. All electrons are taken to have one mean free path λ, which isn't calculated. Correlations that make electrons heavier are left out.", "These are the figures of the magnetic order that is given, and can change much with that order."], "caution": "The crystal's structure or ground state is in some doubt; see the notes after the results.", "structure": {"cell": {"a": 5.738, "b": 9.938, "c": 11.229, "beta": 99.8}, "sites": [["Sc", "4i", 0.1326, 0, 0.3888], ["Sc", "4i", 0.297, 0, 0.8887], ["Sc", "8j", 0.1281, 0.3348, 0.3888], ["Sc", "8j", 0.2041, 0.1663, 0.1112], ["C", "2a", 0, 0, 0], ["C", "4g", 0, 0.3332, 0], ["C", "4h", 0, 0.1667, 0.5], ["N", "2d", 0, 0.5, 0.5]], "relaxed_in": "r²SCAN", "starting_structure": "a calculated one from the Alexandria database"}, "values": {"plasma_frequency_eV": 1.73, "rms_fermi_velocity_1e5_m_per_s": 2.23, "resistivity_times_mean_free_path_1e-16_ohm_m2": 38.3, "lowest_plasma_frequency_eV": 0.69, "highest_plasma_frequency_eV": 2.06, "resistivity_times_mean_free_path_along_best_axis_1e-16_ohm_m2": 27.0, "resistivity_times_mean_free_path_along_worst_axis_1e-16_ohm_m2": 232, "spin_polarisation_of_current_percent": -12}, "ground_state": {"method": "r²SCAN", "program": "dft", "energy_above_hull_meV_per_atom": 14, "magnetic_order": "ferrimagnetic"}, "notes_on_the_results": {"notes": ["The plasma frequency is 2.06 eV along a, 2.06 along b and 0.69 normal to the ab plane, with a root mean square of 1.73.", "The resistivity times λ is 27.0 × 10⁻¹⁶ Ω m² along a, 27.0 along b and 232 normal to the ab plane, with a harmonic mean of 38.3.", "The mean plasma frequency is 1.14 eV for the majority spin and 1.30 eV for the minority spin, which add in squares. In these sums the two spins have 0.20 and 0.20 states per eV and atom, with root-mean-square velocities of 2.08 and 2.36 × 10⁵ m/s. With one relaxation time, the current's spin polarisation is 12%, in favour of the minority spin.", "The remaining notes are on the crystal's structure and ground state.", "DFT often gives a metal weak moments that the real one lacks, so this one's may not be real."]}, "run_times": {"this_property": ["r²SCAN single point with band energies, 5 runs (18 atoms, 300 k-points, spin-polarised): from 59 s (bands at 320 k-points) to 1.8 min (bands at 554 k-points) on 16 vCPUs (AMD EPYC), summing to 6.7 min.", "BoltzTraP2, band interpolation and Boltzmann transport, 3 runs (18 atoms): from 5 s (17 bands, 78 irreducible k-points) to 6 s (18 bands, 554 irreducible k-points) on 4 vCPUs (Intel Xeon), summing to 17 s.", "Together these used 1.8 vCPU-hours."]}}